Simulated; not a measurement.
{"formula": "Cs4PrAc3S8", "space_group": "R-3m", "property": "relaxed structure and formation energy", "method": {"name": "r²SCAN+rVV10", "program": "our DFT code", "known_error": "On compounds with a large volume per atom in our tests, it missed measured formation enthalpies by 0.06 eV per atom and volumes by 1.7% on average."}, "notes": ["A learned potential took the relaxation's first steps, and DFT finished it. No distortion of lower symmetry was looked for, except any that an order of spins or orbitals brings, so the crystal may be unstable against one.", "The values with spin–orbit coupling rest on a further run, with no atom moved. All the others leave it out. In our tests on six compounds, our DFT code and VASP differed by 0.01 eV per atom on average in the coupling's effect on the formation energy.", "The hull is built from a list of measured and predicted phases of these elements, in the same method. Most of those were relaxed by a learned potential and then loosely by DFT, which in a few left the potential's cell as it was.", "A label such as Cs1 counts that element's sites, in the structure's order.", "The formation energy is relative to bcc Cs, double hcp Pr, fcc Ac and orthorhombic S₈.", "Our list of phases has no other structure of this formula, so none was compared.", "Pr is calculated as trivalent, with its 4f electrons held in the core, so their moment and levels are left out. Its PAW file is pslibrary's, regenerated with an added f projector that was set by agreement with VASP.", "Holding 4f in the core leaves false steps in formation energy from one lanthanide to the next. The energy above the hull mostly cancels these steps. A frozen 4f shell overstates the lanthanides' contraction. In our r²SCAN tests against measured cells, insulators' volumes were typically 2% too large with Pr or Nd and 1 to 2% too small with Dy to Tm, against 0.5% too large with Y, La or Lu.", "Actinium has no stable isotope, so this crystal is radioactive.", "The gap in r²SCAN+rVV10 is usually too narrow, but the 4f levels that are left out, above all Pr's and Tb's, can really lie inside a wide gap, and make the real one narrower still.", "Its values with spin–orbit coupling are our DFT code's without it, plus the changes that VASP finds in r²SCAN, since our DFT code can't add it with our PAW files that hold 4f electrons in the core."], "caution": "Some of these results are doubtful; see the notes after them.", "values": {"formation_energy_eV_per_atom": -2.169, "energy_above_hull_meV_per_atom": 6, "band_gap_eV": 2.8, "density_g_per_cm3": 4.94, "volume_Å3_per_atom": 33.81, "magnetic_order_without_4f_moments": "none", "formation_energy_with_spin_orbit_eV_per_atom": -2.155, "band_gap_with_spin_orbit_eV": 2.71, "dimensions_of_bonding": 3, "is_polar": false, "nearest_neighbours_Å": {"Pr–S": 2.92, "Ac–S": 2.99, "Cs–S": 3.53}, "neighbours": {"Cs1": "6 S at 3.60 Å [CsS₆ octahedron, angles 78 to 102°]", "Cs2": "6 S at 3.53 Å [CsS₆ octahedron, angles 75 to 105°]", "Pr": "6 S at 2.92 Å [PrS₆ octahedron, angles 86 to 94°]", "Ac": "6 S (2 at 2.99 and 4 at 3.01 Å) [AcS₆ octahedron, angles 83 to 97°]", "S1": "3 Ac at 2.99 Å and 3 Cs at 3.53 Å", "S2": "1 Pr at 2.92 Å, 2 Ac at 3.01 Å and 3 Cs (2 at 3.53 and 1 at 3.60 Å)"}, "lowest_mixture_of_other_formulas": [{"formula": "CsAcS2", "space_group": "P6_3/mmc", "share_of_atoms": 0.75, "formation_energy_eV_per_atom": -2.192, "structure_is_by_analogy": true}, {"formula": "CsPrS2", "space_group": "P6_3/mmc", "share_of_atoms": 0.25, "formation_energy_eV_per_atom": -2.123, "structure_is_from": "the Materials Project"}], "energy_above_that_mixture_meV_per_atom": 6}, "structure": {"cell": {"a": 8.802, "c": 24.184}, "sites": [["Cs", "3a", 0, 0, 0], ["Cs", "9e", 0.5, 0, 0], ["Pr", "3b", 0, 0, 0.5], ["Ac", "9d", 0.5, 0, 0.5], ["S", "6c", 0, 0, 0.2321], ["S", "18h", 0.1624, 0.8376, 0.5641]], "relaxed_in": "r²SCAN+rVV10", "before_relaxation": {"source": "a calculated one from the Alexandria database", "space_group": "R-3m", "cell": {"a": 8.883, "c": 24.353}, "sites": [["Cs", "3a", 0, 0, 0], ["Cs", "9e", 0.5, 0, 0], ["Pr", "3b", 0, 0, 0.5], ["Ac", "9d", 0.5, 0, 0.5], ["S", "6c", 0, 0, 0.231], ["S", "18h", 0.1624, 0.8376, 0.5632]]}}, "notes_on_the_results": {"notes": ["Through its 6 S, Pr shares edges with 6 Ac. Through its 6 S, Ac shares edges with 2 Pr and 4 Ac. That count leaves out Cs.", "No moments survive from a start with parallel spins.", "Whether the band gap is direct is left open, since the calculated cell is nearly 4 copies of a smaller one, whose bands it folds together.", "In VASP's r²SCAN, the gap with spin–orbit coupling is 2.77 eV, against 2.87 eV without it."]}, "run_times": {"relaxation_and_ground_state": ["The learned potential PET-OMat, first guess at the structure, which DFT may not use (16 atoms): 8 s on 4 vCPUs (Intel Xeon).", "Our DFT code, r²SCAN+rVV10 single point (16 atoms, 25 k-points, spin-polarised): 2.6 min on 4 vCPUs (Intel Xeon).", "Our DFT code, r²SCAN+rVV10 single point (16 atoms, 108 k-points): 15 s on 16 vCPUs (Intel Xeon).", "Our DFT code, r²SCAN+rVV10 relaxation (16 atoms, 25 k-points, 5 steps): 34 s on 16 vCPUs (AMD EPYC).", "Our DFT code, r²SCAN+rVV10 single point with band energies, 2 runs (16 atoms, 25 k-points): 18 s (bands at 28 k-points) and 32 s (bands at 16 k-points) on 16 vCPUs (Intel Xeon)."]}}